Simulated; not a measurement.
{"property": "capture of carriers at a defect's level", "host": "α-quartz SiO₂", "formula": "SiO2", "space_group": "P3_221", "defect": "Ge on a site of Si next to an interstitial K", "symbol": "Ge_Si–K_i", "level": "(+1/0)", "series": ["Capture at the levels of Ge_Si–K_i in α-quartz SiO₂", "Capture at the (+1/0) level of Ge_Si in α-quartz SiO₂, alone and with a neighbouring defect", "Capture at the (+1/0) level of K_i in α-quartz SiO₂, alone and with a neighbouring defect"], "method": "Every value is calculated by DFT, and not measured, in our plane-wave PAW DFT code. Each is under its method's name: the screened hybrid HSE06; DD-r²SCAN, which is r²SCAN with a share of 1/ε∞ = 0.417 of unscreened exact exchange; the middle-range hybrid HISS; or plain r²SCAN, whose gap is too narrow. The cell has 144 sites, on r²SCAN's lattice, with one mean-value k-point and smooth cutoffs centred on 510 eV (HSE06 and HISS) and 540 eV (DD-r²SCAN and r²SCAN). Each charge's start came from a search of many sites, shapes and spins in r²SCAN and HSE06, on an earlier build. HSE06 relaxed those starts. To find two states that a downhill path joins, one charge's structure is then given the other charge and relaxed. Each method relaxed both states at those spins, and followed each along the line through the minima, with closed shells kept unpolarised. Lower electronic states were searched for at both minima's structures, and not at the other points. The points take a looser SCF tolerance than the default, which moved a test's energy by under 0.2 meV. Where the carrier leaves its orbital on the defect, the difference of the two curves is extended as a straight line. Levels have Kumagai and Oba's correction (Phys. Rev. B 89, 195205), and count from that method's own band edges. The ions beyond the cell are added, as a second vibration that a point charge displaces, to the relaxation energies, Huang–Rhys factors, light, barriers and cross-sections. Cross-sections follow Alkauskas, Yan and Van de Walle (Phys. Rev. B 90, 075202), on each method's anharmonic curves. All take HSE06's electron–phonon coupling with the bands within 26 meV of the edge, uncorrected for the cell's charge, and a point charge's Sommerfeld factor at HSE06's harmonic mean mass. That analysis is by our own code. There is no spin–orbit coupling, dispersion term, vibrational entropy or narrowing of the gap by vibrations.", "lab_check": {"result": "This kind missed most of the marks that were set before it was compared with measurements. Only its levels passed. The figures are HSE06's, mostly for Si, Ge and GaN, and no gate oxide or silicon nitride was checked.", "levels": "Passed in HSE06 and DD-r²SCAN, and missed in the other two. 55 of 57 were found, and missed by 0.13 eV on average (10% of the gap), and by up to 0.67. DD-r²SCAN's missed by 0.13, HISS's by 0.18 and r²SCAN's by 0.28. Differences within a host missed by 0.14 eV, which is 90% of their mean size, though those over 0.2 eV had the right sign in 93% of pairs. The only three in oxides (Ga₂O₃ and ZnO) were all about 0.4 eV too shallow (34 to 71% of their depth). HSE06's gaps of GaN and AlN are 8% too narrow, and the other hybrids' 5 to 16% too wide. Oxides' gaps may be further off.", "relaxation_energies": "Missed. 20 were too large by 0.17 eV on average (53% of the measured mean), as an offset and not a factor, and the other hybrids' were larger still. In GaN about 0.07 eV of that comes from how the measured ones are defined. Changes within a host were good to 28%, and those over 0.1 eV had the right sign in 96% of pairs. Ten phonon energies were 37% too low, largely as they leave out the ions beyond the cell.", "light": "Missed. All 16 energies were too low, by 0.45 eV on average (17%; DD-r²SCAN's missed by 12% and HISS's by 11%) and by up to 1.3 in ZnO, though changes over 0.2 eV within a host all had the right sign. Ten widths in GaN were within 11% on average, but their order was unreliable.", "cross_sections": "Missed badly. 30 of 44 got a value. The 16 that release under three times their relaxation energy were off by a median factor of 10, and by up to 10⁵. The other 14 were off by a median factor of about 6,000, and by up to 10¹⁰ or more, nearly all too low, as were all 7 at attractive centres.", "barriers": "Missed. The cross-sections' own had a value for only 11, which missed by 0.02 eV on average, or as much as their size. Of the 16 classical barriers on the curves, 8 were under 0.1 eV, and the rest were 0.12 to 2.3 eV. So a high barrier or a small cross-section here doesn't show that the real capture is slow."}, "known_error": "A random sample, of 69 levels of 25 defects, was repeated in HSE06 in a cell about twice as large, at one k-point. In gaps over 2 eV the levels moved by 0.3% of the gap on average, the relaxation energies by 1.5% of their mean and the barriers by 5% of theirs. In narrower gaps those were 1.3%, 7% and 27%, the last mostly in a few cases. Cross-sections typically moved under twofold, but at worst by over 10⁵ (in Ge). By the later, fuller set of those repeats, about one in nine distances between the minima, and one in seven Huang–Rhys factors, moved by 10% or more. Searching 26 crossings in all coordinates changed their barriers by about 20% of their mean, and lowered 5 by over 0.1 eV. In a small cell, VASP's HSE06 repeated 172 sums of the two relaxation energies to 0.3% of their mean in the wider gaps, and to 0.5% in the narrower. In one more it ended in another electronic state, and was 55% higher. A barrier that rests on an extended curve is rough. Searching 61 defects again, with three times the random moves, found a lower state at 7 of their 183 stable charges (4%).", "definitions": "Q is the mass-weighted distance along the straight line from the higher charge's minimum (x = 0) to the lower's (x = 1). A charge's relaxation energy is its energy at the other's structure above its own minimum. Its phonon energy is from the cell's curvature along Q about that minimum, and its Huang–Rhys factor counts the phonons in its relaxation. A barrier on the curves is the least classical energy at which the two states meet, with the carrier at its band's edge. Tunnelling or a crossing off the line can make a real activation energy far lower, and a repulsive centre's field adds to it. Marcus's is (released − λ)²/4λ, for the mean relaxation energy λ, where the two are within twofold. A capture is inverted if it releases more than the final charge's relaxation energy. Light's energies are vertical ones, between the level and that band's edge. They're given where they lie in the gap and both charges keep the carrier on the defect, and don't show that it glows. A width is at half height, for a Gaussian. It takes one vibration along the line for all those in the cell, and so is narrower than they would give wherever soft and stiff ones both take part. A cross-section is for direct capture by many phonons alone, into one final structure, and is the coefficient over √(3kT/m), with the density-of-states mass. It leaves out capture through excited or hydrogen-like states, other vibrations, Auger capture and light, so a real one can be far larger. The carrier is taken to be in its band, though many oxides trap holes by themselves. A host's atom between the sites, with an empty site beside it, has sometimes just swung aside by about 1 Å, with its bonds whole. A small v is a vacancy.", "notes_with_values_in_HSE06_unless_they_name_another_method": ["Some of these results are doubtful; see the notes after them."], "band_gap_eV": {"HSE06": 7.82, "DD-r²SCAN": 10.58, "HISS": 8.97, "r²SCAN": 6.61}, "level_above_valence_band_eV": {"HSE06": 5.9, "DD-r²SCAN": 7.73, "HISS": 6.79, "r²SCAN": 4.87}, "distance_between_the_minima_u½Å": {"HSE06": 6.59, "DD-r²SCAN": 7.34, "HISS": 7.21, "r²SCAN": 6.41}, "longest_move_of_an_atom_Å": {"HSE06": 0.53, "DD-r²SCAN": 0.52, "HISS": 0.51, "r²SCAN": 0.52}, "part_of_each_relaxation_energy_from_ions_beyond_the_cell_eV": 0.33, "states": [{"charge": 1, "net_spin_μB": 0, "structure_in_HSE06": "One Ge lies on a 4-fold site of Si, with 4 O at 1.71 to 1.75 Å. One K lies between the sites, with 8 O at 2.41 to 3.09 Å, 3 Si at 2.92 to 3.07 Å and 1 Ge at 3.08 Å. Those two atoms are 3.08 Å apart. Only an atom's twelve nearest neighbours are counted, and others may be as near as the last.", "relaxation_energy_eV": {"HSE06": 2.76, "DD-r²SCAN": 3.05, "HISS": 3.02, "r²SCAN": 2.64}, "phonon_energy_meV": {"HSE06": 23, "DD-r²SCAN": 22, "HISS": 22, "r²SCAN": 23}, "Huang_Rhys_factor": {"HSE06": 110.0, "DD-r²SCAN": 130.0, "HISS": 120.0, "r²SCAN": 100.0}}, {"charge": 0, "net_spin_μB": 1, "structure_in_HSE06": "One Ge lies 0.51 Å from a 4-fold site of Si, with 4 O at 1.83 to 1.91 Å. One K lies between the sites, with 8 O at 2.43 to 2.88 Å, 3 Si at 2.97 to 3.11 Å and 1 Ge at 3.10 Å. Those two atoms are 3.10 Å apart. Only an atom's twelve nearest neighbours are counted, and others may be as near as the last.", "relaxation_is_a_rough_one_from_an_extended_curve_in": "HSE06, DD-r²SCAN, HISS and r²SCAN", "relaxation_energy_eV": {"HSE06": 2.65, "DD-r²SCAN": 3.33, "HISS": 3.16, "r²SCAN": 3.0}, "phonon_energy_meV": {"HSE06": 27, "DD-r²SCAN": 26, "HISS": 26, "r²SCAN": 27}, "Huang_Rhys_factor": {"HSE06": 89.0, "DD-r²SCAN": 120.0, "HISS": 110.0, "r²SCAN": 100.0}}], "electron_capture": {"reaction": "Ge_Si–K_i(+1) + e⁻ → Ge_Si–K_i(0)", "centre": "attractive", "energy_released_eV": {"HSE06": 1.93, "DD-r²SCAN": 2.85, "HISS": 2.18, "r²SCAN": 1.74}, "barrier_rests_on_an_extended_curve_in": "HSE06, DD-r²SCAN, HISS and r²SCAN", "barrier_on_the_curves_eV": {"HSE06": 0.06, "DD-r²SCAN": 0.02, "HISS": 0.09}, "Marcus's_barrier_eV": {"HSE06": 0.06, "DD-r²SCAN": 0.01, "HISS": 0.07, "r²SCAN": 0.1}, "absorbed_light_that_frees_the_carrier_eV": {"HSE06": 4.68, "DD-r²SCAN": 5.9, "HISS": 5.2, "r²SCAN": 4.38}, "doubts_on_the_cross_section": "A value over 8.7e-14 cm² passes what s-wave scattering allows at 300 K, so it only shows that the capture is very fast.", "direct_multiphonon_cross_section_at_300_K_cm²": {"HSE06": 9.3e-13, "DD-r²SCAN": 4.3e-12, "HISS": 3.3e-13, "r²SCAN": 4.5e-14}, "its_range_among_the_hybrids_in_decades": 1.1, "in_HSE06": {"coupling_eV_per_u½Å": 0.081, "coupling_taken_at": "Ge_Si–K_i(0)", "Sommerfeld_factor_at_300_K": 25.0, "coefficient_at_300_K_cm³_per_s": 1.5e-05, "cross_section_cm²": {"150 K": 8.5e-13, "450 K": 8.8e-13}, "its_activation_energy_near_300_K_eV": 0.0}}, "hole_capture": {"reaction": "Ge_Si–K_i(0) + h⁺ → Ge_Si–K_i(+1)", "centre": "neutral", "energy_released_eV": {"HSE06": 5.9, "DD-r²SCAN": 7.73, "HISS": 6.79, "r²SCAN": 4.87}, "barrier_on_the_curves_eV": {"DD-r²SCAN": "over 2.5", "HISS": "over 2.5"}, "Marcus's_barrier_eV": {"HSE06": 0.94, "DD-r²SCAN": 1.62, "HISS": 1.11, "r²SCAN": 0.37}, "emitted_light_eV": {"HSE06": 3.14, "DD-r²SCAN": 4.68, "HISS": 3.77, "r²SCAN": 2.23}, "its_width_at_0_K_eV": {"HSE06": 0.68, "DD-r²SCAN": 0.69, "HISS": 0.69, "r²SCAN": 0.67}, "direct_multiphonon_cross_section_at_300_K_cm²": {"HSE06": "under 1e-24", "DD-r²SCAN": "under 1e-24", "HISS": "under 1e-24", "r²SCAN": 2.3e-23}, "in_HSE06": {"coupling_eV_per_u½Å": 0.008, "coupling_taken_at": "Ge_Si–K_i(0)", "Sommerfeld_factor_at_300_K": 1.0}}, "agreement_between_methods": {"the_level_lies": {"in the gap's upper half": "HSE06, DD-r²SCAN, HISS and r²SCAN"}, "the_lower_barrier_on_the_curves_is": {"the electron's": "HSE06, DD-r²SCAN, HISS and r²SCAN"}, "the_electron's_capture_is": {"not inverted": "HSE06, DD-r²SCAN, HISS and r²SCAN"}, "the_hole's_capture_is": {"inverted": "HSE06, DD-r²SCAN, HISS and r²SCAN"}, "range_of_λ_among_the_hybrids_as_percent_of_its_mean": 16}, "atoms_in_HSE06": {"orbital_that_takes_the_carrier": "By Löwdin's projections at x = 0.4 and one k-point, which can make like atoms differ, it has 42% on Ge1 (mostly s), 11% on O1 (mostly p), 10% on O3 (mostly p) and 7% on K1 (mostly s), and 3% on the half of the atoms that is furthest from the defect.", "bonds_and_near_distances_that_change_most_Å_from_+1_to_0": ["O6–K1 3.092 → 3.501", "O7–K1 3.345 → 3.747", "O2–K1 3.246 → 2.883", "O3–K1 2.880 → 2.559", "O5–K1 2.634 → 2.866", "O3–Ge1 1.737 → 1.906"], "columns": "atom | place at x = 0, in Å from the defect's middle | move to x = 1, in Å | moments at x = 0 and 1, in μB | Bader charges likewise", "nearest_atoms": ["Ge1 | -0.55 -0.74 1.23 | -0.20 -0.33 -0.07 | 0.00 0.48 | 2.63 1.99", "K1 | 0.55 0.74 -1.23 | 0.08 0.07 0.36 | 0.00 0.00 | 0.84 0.84", "O1 | -1.48 -1.43 2.49 | 0.09 0.33 0.40 | 0.00 0.16 | -1.47 -1.49", "O2 | 1.05 -0.35 1.78 | -0.14 -0.14 -0.10 | 0.00 0.02 | -1.49 -1.53", "O3 | -0.32 -1.78 -0.14 | 0.28 0.15 -0.37 | 0.00 0.16 | -1.50 -1.52", "O4 | -1.24 0.71 0.55 | -0.13 -0.14 -0.01 | 0.00 0.04 | -1.51 -1.54", "O5 | 1.16 -0.47 -3.49 | -0.04 -0.01 0.11 | 0.00 0.00 | -1.67 -1.68", "O6 | -1.32 -1.01 -2.96 | -0.08 -0.03 -0.08 | 0.00 0.00 | -1.67 -1.68", "O7 | 1.66 -2.37 -1.77 | 0.24 -0.19 -0.13 | 0.00 0.01 | -1.68 -1.67"]}, "curves_in_HSE06": {"columns": "x | Q in u½Å | the cell's energy in eV above its own minimum, of Ge_Si–K_i(+1) | of Ge_Si–K_i(0). Brackets mark a point that the curve leaves out, as one charge's electrons are changing their state there or before it, and a dash one that wasn't obtained.", "points": ["-0.84 | -5.56 | 2.626 | (3.843)", "-0.65 | -4.26 | 1.428 | (2.806)", "-0.45 | -2.95 | 0.632 | (2.120)", "-0.24 | -1.57 | 0.165 | (1.711)", "0.00 | 0.00 | 0.000 | (1.508)", "0.20 | 1.32 | 0.100 | (1.370)", "0.40 | 2.63 | 0.389 | 1.025", "0.60 | 3.95 | 0.865 | 0.537", "0.80 | 5.27 | 1.542 | 0.147", "1.00 | 6.59 | 2.424 | 0.000", "1.20 | 7.89 | 3.490 | 0.152", "1.39 | 9.18 | 4.698 | 0.593", "1.61 | 10.61 | 6.169 | 1.379", "1.85 | 12.21 | 7.928 | 2.564"]}, "host_crystal": {"primitive_cell_Å": ["4.9192 0.0000 0.0000", "-2.4596 4.2602 0.0000", "0.0000 0.0000 5.4160"], "supercell_matrix": [[-2, 1, 0], [-2, -3, 0], [2, 1, 2]], "nearest_image_Å": 13, "means_over_directions_in_r²SCAN": {"optical_permittivity": 2.4, "static_permittivity": 4.5, "mean_longitudinal_optical_phonon_meV": 124}, "masses_of_one_band_and_valley_in_HSE06": {"electron": {"density_of_states": 0.49, "harmonic_mean": 0.49}, "hole": {"density_of_states": 4.2, "harmonic_mean": 3.0}}}, "notes_on_the_results": {"notes_with_values_in_HSE06_unless_they_name_another_method": ["Ge_Si–K_i(0) is never the lowest charge (a negative U), by at least 0.73 eV: +1 and -1 are equal at 5.16 eV from the valence band's edge.", "In DD-r²SCAN the carrier changes its orbital on the defect between the minima. The curves keep to one orbital, so barriers beyond that change are less sure.", "In HISS the bound on the hole's barrier holds only on this straight line. Two parabolas with the mean relaxation energy would cross at under half that height, so a bent path may be far lower.", "In r²SCAN the curves leave out one or more points at or between the minima, from where the energy or slope breaks from their trend, so barriers beyond that are less sure.", "A level that involves a strongly relaxed state can depend on the cell. "]}, "run_times": ["HSE06 relaxation and search for lower electronic states in our DFT code, 3 runs (145 atoms): 19 to 29 s each on one H100.", "HSE06 in our DFT code: both charges' relaxations, the points of both curves, and the searches for lower electronic states (145 atoms): 167 s on one H100.", "HSE06 relaxation of the perfect supercell, and band edges in the primitive cell, in our DFT code (144 atoms): 15 s on one H200.", "HSE06 electron–phonon couplings with the band edges in our DFT code (145 atoms): 113 s on one H100.", "DD-r²SCAN in our DFT code: both charges' relaxations, the points of both curves, and the searches for lower electronic states (145 atoms): 199 s on one H100.", "DD-r²SCAN relaxation of the perfect supercell, and band edges in the primitive cell, in our DFT code (144 atoms): 14 s on one H200.", "HISS in our DFT code: both charges' relaxations, the points of both curves, and the searches for lower electronic states (145 atoms): 206 s on one H100.", "HISS relaxation of the perfect supercell, and band edges in the primitive cell, in our DFT code (144 atoms): 24 s on one H200.", "r²SCAN in our DFT code: both charges' relaxations, the points of both curves, and the searches for lower electronic states (145 atoms): 664 s on 32 vCPUs (AMD EPYC 9755).", "r²SCAN relaxation of the perfect supercell, and band edges in the primitive cell, in our DFT code (144 atoms): 10 s on 32 vCPUs (AMD EPYC)."]}